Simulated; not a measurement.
{"step": "Ni(CO)* → Ni* + CO*", "face": "Ni₂Al₃(10-11)", "about": "Part of a network of reactions for the thermal atomic layer deposition of Ni2Al3 on itself. The slab was cut from the crystal at rev-vdW-DF2's lattice (a = 4.023, c = 4.895 Å), and is 8.5 Å thick, with its lowest 56% of atoms held and Al outermost. In rev-vdW-DF2 it had the lowest surface energy of 27 endings of 9 low-index faces that aren't polar, each in its smallest cell, at chemical potentials midway between those of the film's equilibria with its two neighbouring solids. In rev-vdW-DF2's tests of this slab with Cl, CO and an adatom, a finer k-mesh than the energies' moved an energy of adsorption by up to 0.01 eV (0.9%), a wider cell (where the site was the same) by 0.01 eV (0.9%), and more held layers by 0.04 eV (2.9%), where the percentages are of those energies' mean size.", "method": "Plane-wave PAW DFT in our DFT code. rev-vdW-DF2 made the structures and vibrations, from starts that learned potentials proposed, and r²SCAN+rVV10, optB88-vdW and RPBE are single points on those structures. optB88-vdW is close kin to rev-vdW-DF2, so their agreement shows little, and RPBE has no dispersion, so it binds large fragments too weakly. A star marks what is adsorbed. Each fragment is alone in its cell on a clean face, where a film that grows is crowded and rough. Energies are electronic, with no zero-point energy unless they say so. The slab is Al60Ni30, with its lowest 50 atoms held, in a cell of 1.21 nm² by 25 Å, with a dipole correction. Its k-mesh is 2×2 shifted for structures and 3×3 for energies, which are extrapolated from a Gaussian smearing of 0.2 eV. Each energy had a search for lower electronic states. rev-vdW-DF2's also tested for a magnet, and the other methods have spin only where it found one. Wavenumbers are with the slab held still, so by the reduced mass the stretch of a bond to one of its atoms is too low, by up to about half where that atom is much the lighter. Reactants and products are each at their lowest found, and apart, from runs that aren't among those timed here. Atoms count as bonded within 1.22 times the sum of their covalent radii plus 0.1 Å, and hollows of different stacking aren't told apart.", "search": "The learned potential PET-MAD began 18 scans and 40 guesses with the bonds half made, and refined the lowest, which it also tried at 24 other places. Another learned potential climbed from 32 copies of the lowest tops. DFT tried 3 of the lowest paths, and a lower one may exist. Moves between sites and conformers are taken to be faster than the step. One calculator jumped between all these structures, which is the likely cause of any warning on its trajectory's energy.", "known_errors": ["Against 15 barriers of small molecules on Ru, Rh, Ir and NiAl, derived from measurements (three are those of functionals that match molecular beams, one of them RPBE), the mean absolute error was 0.41 eV (46% of the mean size) in rev-vdW-DF2, 0.50 (55%) in r²SCAN+rVV10, 0.35 (39%) in optB88-vdW and 0.16 (18%) in RPBE. On average rev-vdW-DF2 put the 7 from the gas 0.56 eV (77%) too low, the 5 splittings on the surface 0.29 eV (31%) too low and the 3 recombinations 0.28 eV (22%) too high. In rev-vdW-DF2, 29 differences between them of over 0.2 eV (0.87 on average) were 58% off, and 86% had the right sign. So rev-vdW-DF2 missed our pass mark (0.2 eV and 25%, with differences under 50% off and 85% right in sign). RPBE met it. Trends between faces are barely tested. No measured case had a halogen, a precursor or a large ligand, or was on Mo or a silicide.", "In all 26 whole reactions that were checked against tabulated enthalpies (of metal halides, carbonyls and RuO₄), all four methods put the way from the gaseous precursor to the film too far uphill, by a mean 1.6 to 1.9 eV a molecule (47% to 57% of the mean size). Their spread doesn't show this error, and how it's shared among the steps is unknown.", "A random 162 steps were searched again on PET-MAD alone, about three times as hard and from another seed. In rev-vdW-DF2 its top was over 0.1 eV lower (about 14% of a typical barrier) in 24, and that much higher in 11. Only 10 of the lower ones were converged saddles that lead to the products, and those were at most 0.5 eV lower.", "As a test of the program alone, VASP made r²SCAN+rVV10 single points on the same structures for 1099 steps of smaller fragments without spin. Its barriers differed from our DFT code's by a mean 0.004 eV (0.6% of their mean size), and by at most 0.03."], "outcome": "The top is a saddle that was converged on DFT's forces, with a negative curvature along its mode. DFT relaxations from its two sides gave the structures before and after it. Those could stop at 0.05 eV/Å, so either may be a shelf and no true minimum.", "top_above_the_reactants_eV": {"rev-vdW-DF2": 0.95, "r²SCAN+rVV10": 1.1, "optB88-vdW": 0.89, "RPBE": 0.94, "range": "0.21 eV, 22% of their mean size (0.21 eV without RPBE)"}, "reaction_energy_eV": {"rev-vdW-DF2": 0.51, "r²SCAN+rVV10": 0.51, "optB88-vdW": 0.42, "RPBE": 0.84, "range": "0.42 eV, 74% of their mean size (0.09 eV without RPBE)", "signs": "agree"}, "rates": {"about": "By transition-state theory, at kT/h over the highest in free energy of the top and the two sides, with no tunnelling, diffusion or count of equivalent paths. Where two fragments meet, a constant is per site, and is to be multiplied by both coverages. The adsorbate's atoms vibrate harmonically on a rigid slab, with imaginary modes and those under 50 cm⁻¹ raised to that, which understates the entropy of what is loosely bound.", "°C": [200, 300, 400], "forward": {"rev-vdW-DF2_zero_point_change_to_the_top_eV": -0.05, "rev-vdW-DF2_prefactor_over_the_top_at_300_°C_per_s": "3.4e+12", "log10_rate_constant_per_s": {"rev-vdW-DF2": [2.9, 4.6, 5.8], "r²SCAN+rVV10": [1.2, 3.2, 4.7], "optB88-vdW": [3.5, 5.1, 6.2], "RPBE": [3.0, 4.7, 5.9], "range": [2.3, 1.9, 1.5], "range_without_RPBE": [2.3, 1.9, 1.5]}}, "backward": {"rev-vdW-DF2_zero_point_change_to_the_top_eV": -0.01, "rev-vdW-DF2_prefactor_over_the_top_at_300_°C_per_s": "5.0e+13", "log10_rate_constant_per_s": {"rev-vdW-DF2": [9.1, 9.9, 10.5], "r²SCAN+rVV10": [7.4, 8.6, 9.4], "optB88-vdW": [8.6, 9.6, 10.2], "RPBE": [12.7, 12.9, 13.1], "range": [5.3, 4.3, 3.7], "range_without_RPBE": [1.7, 1.3, 1.1]}}}, "in_rev-vdW-DF2": {"apart": {"Ni(CO)*": "Ni to 4 Al and 1 Ni", "Ni*": "Ni to 4 Al", "CO*": "C to 4 Al; O to 2 Al"}, "along_the_path": {"before": {"eV_against_the_top_on_the_structures_mesh": -0.91, "parting_Ni1–C2_Å": 1.77, "bonded": "Ni to 4 Al"}, "top": {"eV_against_the_top_on_the_structures_mesh": 0.0, "parting_Ni1–C2_Å": 2.59, "bonded": "Ni to 4 Al; C to 1 Al"}, "after": {"eV_against_the_top_on_the_structures_mesh": -0.09, "parting_Ni1–C2_Å": 3.35, "bonded": "Ni to 4 Al; C to 2 Al"}}, "at_the_top": {"bonds_to_the_slab_Å": {"Ni1–Al(s)": [2.32, 2.35, 2.35, 2.38], "C2–Al(s)": [2.06]}, "own_bonds_Å": {"C2–O3": 1.18}, "bader_charge_e": -2.45, "bader_charges_e": {"Ni1": -1.7, "C2": 0.35, "O3": -1.1}, "work_function_eV": {"clean": 3.87, "with_it": 4.26}, "largest_move_of_a_slab_atom_Å": 0.3, "wavenumbers_cm-1": "110i 58 152 163 194 238 275 316 1796", "structure_Å": "Ni1 0.00 0.00 1.39; C2 0.61 2.46 1.94; O3 0.44 2.56 3.10; Al(s) -1.64 0.90 -0.03; Al(s) 1.64 -1.08 0.05; Al(s) 1.01 1.64 0.10; Al(s) -0.97 -1.74 0.14"}}, "run_times": ["a search for a fragment's poses with the learned potential PET-MAD (93 atoms): 447 s on 16 vCPUs (AMD EPYC).", "a search for a step's saddles with the learned potential PET-MAD (93 atoms): 1,480 s on 16 vCPUs (Intel Xeon).", "rev-vdW-DF2 search for a saddle and its ends in our DFT code, with the learned potential PET-MAD choosing the steps, 2 runs (93 atoms): 1,141 to 1,839 s each on 16 vCPUs (AMD EPYC, Intel Xeon).", "rev-vdW-DF2 relaxation of a slab in our DFT code (90 atoms): 31 s on 16 vCPUs (AMD EPYC).", "rev-vdW-DF2 single point on a slab in our DFT code, with a search for lower electronic states, 3 runs (90 to 93 atoms): 43 to 650 s each on 16 vCPUs (Intel Xeon).", "r²SCAN+rVV10 single point on a slab in our DFT code, with a search for lower electronic states, 2 runs (90 to 93 atoms): 135 to 312 s each on 16 vCPUs (AMD EPYC, Intel Xeon).", "optB88-vdW single point on a slab in our DFT code, with a search for lower electronic states, 2 runs (90 to 93 atoms): 32 to 165 s each on 16 vCPUs (AMD EPYC, Intel Xeon).", "RPBE single point on a slab in our DFT code, with a search for lower electronic states, 2 runs (90 to 93 atoms): 42 to 122 s each on 16 vCPUs (AMD EPYC, Intel Xeon).", "searches for saddles and their ends with a learned potential, and not DFT (93 atoms): 36 s on one shared H100.", "rev-vdW-DF2 force constants of an adsorbate by finite differences in our DFT code (93 atoms): 211 s on 16 vCPUs (AMD EPYC)."]}